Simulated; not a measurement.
{"formula": "Sr3CoRuO6", "space_group": "C2/c", "property": "phonon spectrum", "method": {"name": "harmonic phonons by finite displacements in r²SCAN+U", "program": "The DFT code for the forces and phonopy 4.13 for the interpolation, with our own scripts for the force constants and sums", "known_error": "In our tests of r²SCAN on magnetic insulators, mostly with a U, the highest optical frequency at Γ, without any longitudinal shift, was typically 1% from the measured one and at worst 35% (17 crystals), and the entropy, which lacks the spins' part, up to 22% too low (4)."}, "notes": ["The force constants are from frozen waves at 8 distinct wavevectors, on a superlattice that is at least 13 Å across.", "Its magnetic state has less symmetry than its space group, as has any distortion that comes with it, which can split modes, and where it makes two kinds of one named point, the softer is listed.", "The LO–TO splitting is from Born charges and ε∞ found by perturbation theory with PBEsol+U, on the crystal as relaxed in PBEsol+U, with a U of 3.32 eV on Co and 3.5 eV on Ru, so the longitudinal modes and the highest frequency are less sure than the rest.", "The sums over the modes are given whether or not the crystal survives to each temperature, and leave out anharmonicity, thermal expansion and the spins' part.", "An instability between the calculated wavevectors could be missed, as could a weak one to a uniform strain.", "The Debye temperature is that of a Debye spectrum with the same mean frequency, and can lie far from the usual one, which rests on the sound waves.", "The dispersion's lines are in the reciprocal axes of the conventional cell, and run from Γ up to the wave that doubles the primitive cell. A point with * is interpolated, which is least sure for the lowest branches, and can make a real mode imaginary. At ζ = 0 the longitudinal modes have their shift for that direction. The moments make some equivalent directions unlike. Each line is only one of those, and its indices don't say which.", "Wavevectors q are in the reciprocal axes of the conventional cell.", "The remaining notes are on the crystal's structure and ground state.", "r²SCAN+U can choose the wrong magnetic order, or give one to a crystal that really has none.", "With a U, an order of the d orbitals can distort a crystal far more than it really does."], "caution": "Some of these results are doubtful; see the notes after them.", "structure": {"cell": {"a": 9.116, "b": 9.638, "c": 6.794, "beta": 92.68}, "sites": [["Sr", "4e", 0, 0.1148, 0.25], ["Sr", "8f", 0.1832, 0.4323, 0.3897], ["Co", "4e", 0, 0.7637, 0.25], ["Ru", "4c", 0.25, 0.25, 0], ["O", "8f", 0.0695, 0.3484, 0.0544], ["O", "8f", 0.1224, 0.0868, 0.9082], ["O", "8f", 0.2145, 0.3141, 0.7142]], "relaxed_in": "r²SCAN+U (U = 2.3 eV on Co)", "starting_structure": "a calculated one from the Materials Project"}, "values": {"has_imaginary_modes": false, "highest_frequency_cm-1": 658, "optical_frequencies_at_gamma_cm-1": [104, 107, 110, 113, 121, 121, 124, 126, 132, 132, 138, 143, 149, 155, 155, 155, 167, 168, 177, 181, 190, 195, 199, 201, 202, 204, 207, 220, 226, 244, 244, 257, 261, 265, 285, 298, 311, 326, 332, 342, 347, 352, 357, 358, 369, 371, 379, 382, 395, 448, 484, 489, 491, 513, 529, 537, 538, 550, 552, 581, 583, 635, 657], "frequencies_at_zone_boundary_cm-1": {"q = (1/2, 1/2, 0)": [70, 73, 85, 87, 105, 113, 114, 114, 122, 123, 129, 132, 134, 136, 137, 145, 150, 152, 155, 156, 166, 171, 174, 183, 193, 198, 200, 202, 210, 212, 214, 215, 246, 251, 265, 266, 274, 275, 309, 312, 327, 328, 342, 343, 360, 361, 365, 371, 379, 386, 397, 401, 464, 469, 496, 499, 513, 529, 541, 542, 556, 569, 601, 632, 648, 648], "q = (0, 0, 1/2)": [72, 72, 81, 81, 105, 105, 113, 114, 118, 118, 129, 129, 139, 139, 147, 147, 151, 151, 159, 159, 166, 166, 180, 180, 197, 197, 202, 203, 207, 207, 213, 213, 253, 253, 267, 267, 280, 280, 310, 310, 334, 334, 345, 345, 350, 350, 367, 367, 385, 385, 394, 394, 466, 466, 509, 510, 517, 517, 551, 551, 570, 571, 584, 584, 647, 648], "q = (1, 0, 0)": [75, 84, 96, 99, 105, 105, 114, 116, 116, 117, 125, 128, 131, 138, 139, 148, 153, 153, 169, 170, 172, 177, 182, 187, 187, 196, 198, 202, 203, 204, 208, 212, 213, 248, 254, 266, 284, 284, 300, 311, 326, 336, 340, 346, 347, 359, 363, 371, 391, 396, 398, 403, 456, 467, 490, 492, 525, 530, 530, 558, 563, 574, 597, 636, 641, 655], "q = (1/2, 1/2, 1/2)": [81, 85, 87, 96, 97, 101, 103, 110, 117, 123, 128, 130, 135, 141, 146, 149, 154, 155, 159, 165, 170, 182, 183, 185, 188, 189, 190, 198, 198, 210, 210, 212, 242, 257, 259, 272, 273, 290, 297, 316, 320, 333, 341, 344, 353, 359, 369, 372, 383, 385, 401, 401, 452, 471, 497, 513, 514, 527, 534, 548, 562, 579, 590, 627, 644, 651], "q = (1, 0, 1/2)": [96, 96, 106, 107, 108, 108, 111, 111, 126, 126, 129, 129, 136, 136, 138, 138, 155, 155, 158, 158, 172, 172, 185, 185, 186, 186, 192, 192, 198, 198, 206, 207, 236, 236, 263, 263, 290, 290, 314, 314, 328, 328, 341, 341, 350, 350, 376, 376, 382, 382, 392, 392, 463, 463, 506, 507, 523, 524, 554, 554, 578, 578, 605, 605, 647, 647]}, "dispersion_cm-1": {"(ζ, 0, 0)": {"ζ = 0": [0, 0, 0, 104, 107, 110, 113, 121, 122, 124, 126, 132, 132, 138, 144, 149, 155, 155, 158, 167, 168, 177, 189, 190, 195, 199, 202, 205, 207, 208, 220, 226, 244, 246, 257, 265, 272, 285, 298, 311, 326, 341, 343, 347, 352, 357, 358, 369, 371, 382, 392, 422, 448, 484, 489, 492, 520, 529, 537, 550, 552, 581, 583, 635, 638, 657], "ζ = 1/2*": [53, 58, 94, 103, 106, 111, 112, 116, 118, 122, 124, 128, 129, 135, 137, 143, 151, 155, 160, 166, 168, 174, 183, 187, 189, 193, 200, 202, 203, 208, 213, 214, 240, 253, 261, 269, 269, 288, 309, 309, 323, 329, 344, 347, 353, 358, 368, 370, 378, 391, 393, 408, 458, 472, 492, 495, 519, 529, 537, 544, 557, 583, 594, 632, 643, 652], "ζ = 1": [75, 84, 96, 99, 105, 105, 114, 116, 116, 117, 125, 128, 131, 138, 139, 148, 153, 153, 169, 170, 172, 177, 182, 187, 187, 196, 198, 202, 203, 204, 208, 212, 213, 248, 254, 266, 284, 284, 300, 311, 326, 336, 340, 346, 347, 359, 363, 371, 391, 396, 398, 403, 456, 467, 490, 492, 525, 530, 530, 558, 563, 574, 597, 636, 641, 655]}, "(0, ζ, 0)": {"ζ = 0": [0, 0, 0, 104, 107, 110, 113, 121, 121, 124, 126, 132, 132, 138, 143, 149, 155, 155, 156, 167, 169, 177, 181, 193, 195, 199, 201, 205, 207, 220, 226, 244, 244, 251, 257, 261, 265, 286, 298, 311, 326, 332, 342, 352, 352, 358, 360, 369, 371, 379, 395, 410, 448, 489, 491, 496, 513, 529, 538, 550, 552, 557, 583, 635, 638, 657], "ζ = 1/2*": [48, 56, 96, 97, 102, 107, 113, 118, 118, 121, 126, 128, 132, 141, 141, 143, 145, 152, 159, 169, 170, 178, 186, 187, 190, 194, 198, 203, 208, 214, 216, 228, 238, 249, 254, 268, 271, 284, 305, 306, 329, 331, 337, 344, 358, 359, 362, 370, 382, 385, 399, 404, 452, 480, 492, 501, 508, 528, 537, 552, 560, 564, 590, 636, 639, 657], "ζ = 1": [75, 84, 96, 99, 105, 105, 114, 116, 116, 117, 125, 128, 131, 138, 139, 148, 153, 153, 169, 170, 172, 177, 182, 187, 187, 196, 198, 202, 203, 204, 208, 212, 213, 248, 254, 266, 284, 284, 300, 311, 326, 336, 340, 346, 347, 359, 363, 371, 391, 396, 398, 403, 456, 467, 490, 492, 525, 530, 530, 558, 563, 574, 597, 636, 641, 655]}, "(0, 0, ζ)": {"ζ = 0": [0, 0, 0, 104, 107, 110, 113, 121, 121, 124, 126, 132, 132, 138, 144, 149, 155, 155, 155, 167, 168, 177, 190, 191, 195, 199, 202, 205, 207, 214, 220, 226, 244, 251, 257, 265, 282, 285, 298, 311, 326, 332, 347, 352, 355, 357, 358, 369, 371, 380, 382, 420, 448, 484, 489, 507, 529, 530, 537, 550, 552, 581, 583, 595, 635, 657], "ζ = 1/4*": [37, 43, 61, 100, 105, 111, 112, 113, 121, 123, 127, 130, 135, 141, 143, 151, 151, 154, 157, 163, 164, 175, 183, 188, 195, 197, 202, 202, 205, 215, 217, 218, 247, 257, 258, 267, 276, 287, 304, 312, 326, 338, 340, 350, 354, 355, 362, 369, 377, 382, 386, 409, 454, 480, 495, 509, 521, 527, 541, 555, 559, 579, 579, 592, 639, 655], "ζ = 1/2": [72, 72, 81, 81, 105, 105, 113, 114, 118, 118, 129, 129, 139, 139, 147, 147, 151, 151, 159, 159, 166, 166, 180, 180, 197, 197, 202, 203, 207, 207, 213, 213, 253, 253, 267, 267, 280, 280, 310, 310, 334, 334, 345, 345, 350, 350, 367, 367, 385, 385, 394, 394, 466, 466, 509, 510, 517, 517, 551, 551, 570, 571, 584, 584, 647, 648]}}, "density_of_states": {"bin_width_cm-1": 40, "percent_of_modes": [0, 2, 11, 15, 13, 8, 7, 5, 8, 8, 1, 3, 5, 5, 4, 2, 3]}, "mean_frequency_cm-1": 288, "mean_frequency_by_element_cm-1": {"Sr": 147, "Co": 176, "Ru": 257, "O": 383}, "debye_temperature_of_the_mean_frequency_K": 553, "widest_gap_cm-1": 20, "branch_groups": [{"branches": 52, "range_cm-1": [0, 428], "kinetic_energy_percent": {"O": 44, "Sr": 34, "Co": 11}}, {"branches": 14, "range_cm-1": [448, 658], "kinetic_energy_percent": {"O": 92}}], "zero_point_energy_meV_per_atom": 53.6, "vibrational_free_energy_meV_per_atom": {"50 K": 53, "100 K": 52, "200 K": 40, "298 K": 20, "600 K": -80, "1000 K": -269}, "vibrational_entropy_J_per_K_mol_atoms": {"50 K": 1.5, "100 K": 6.1, "200 K": 15.7, "298 K": 23.3, "600 K": 39.1, "1000 K": 51.4}, "isochoric_heat_capacity_J_per_K_mol_atoms": {"50 K": 3.7, "100 K": 10.1, "200 K": 17.5, "298 K": 20.7, "600 K": 23.7, "1000 K": 24.5}, "isochoric_specific_heat_at_298_K_J_per_g_K": 0.44, "mean_on_site_force_constant_N_per_m": {"Sr": 125, "Co": 132, "Ru": 531, "O": 159}, "rms_displacement_along_one_axis_at_298_K_Å": {"Sr": 0.076, "Co": 0.085, "Ru": 0.059, "O": 0.086}, "rms_displacement_along_one_axis_at_0_K_Å": {"Sr": 0.038, "Co": 0.044, "Ru": 0.03, "O": 0.058}, "rms_displacement_by_axis_at_298_K_Å": {"Sr": {"a": 0.076, "b": 0.075, "c": 0.076}, "Co": {"a": 0.07, "b": 0.084, "c": 0.101}, "Ru": {"a": 0.058, "b": 0.059, "c": 0.059}, "O": {"a": 0.084, "b": 0.086, "c": 0.089}}}, "ground_state": {"method": "r²SCAN+U", "program": "dft", "energy_above_hull_meV_per_atom": 0, "magnetic_order": "antiferromagnetic"}, "notes_on_the_results": {"notes": ["The optical frequencies at Γ are without the shift of the longitudinal modes, which takes none above the highest.", "The zone's boundary is listed only where a wave doubles the cell. The softest mode there has 53% of its kinetic energy on Sr, 21% on Co, 13% on O and 13% on Ru, and moves the atoms mostly along c.", "The forces are those of its calculated antiferromagnetic order at 0 K.", "Its d or f orbitals are ordered, and how its modes split depends on which of their states the search found.", "The remaining notes are on the crystal's structure and ground state.", "The crystal's relaxation began in space group R-3c with 22 atoms in the primitive cell, and didn't keep that symmetry.", "The crystal has moments on Ru, which has no U, and in our tests on such compounds the gap in r²SCAN+U was typically a third of HSE06's.", "The ground state leaves out spin–orbit coupling, which is strong on Ru, and can change or remove the moments, and with them the order and any gap."]}, "run_times": {"this_property": ["r²SCAN+U single point, 138 runs (spin-polarised): from 2.5 min (44 atoms, 128 k-points) to 8.6 min (88 atoms, 64 k-points) on 16 vCPUs (AMD EPYC), summing to 11 h.", "r²SCAN+U single point, 175 runs (88 atoms, spin-polarised): from 3.3 min to 11 min (both of those: 4×4×4 k-mesh) on 32 vCPUs (AMD EPYC), summing to 13 h.", "PBEsol+U single point, 3 runs (44 atoms, spin-polarised): from 17 s (16 k-points) to 66 s (64 k-points) on 16 vCPUs (AMD EPYC), summing to 1.7 min.", "PBEsol+U search for the lowest filling of the orbitals (44 atoms, 6 k-points, spin-polarised, light settings): 8.4 min on 4 vCPUs (AMD EPYC).", "PBEsol+U relaxation (44 atoms, 16 k-points, spin-polarised, 7 steps): 42 s on 16 vCPUs (AMD EPYC).", "PBEsol+U single point with band energies, 2 runs (44 atoms, 64 k-points, spin-polarised): 70 s (bands at 45 k-points) and 2.0 min (bands at 84 k-points) on 16 vCPUs (AMD EPYC).", "PBEsol+U DFPT permittivity and Born charges with their ground state (44 atoms, 40 k-points, 48-point k-mesh for the field's response in a reduced basis, spin-polarised): 15 min on 32 vCPUs (AMD EPYC).", "phonopy, phonon spectrum and thermal properties from given force constants (22 atoms): 11 s on 4 vCPUs (AMD EPYC).", "phonopy, phonon density of states from given force constants (22 atoms): 5 s on 4 vCPUs (AMD EPYC).", "phonopy, phonon dispersion from given force constants (22 atoms): 3 s on 4 vCPUs (AMD EPYC).", "Together these used 596 vCPU-hours."]}}